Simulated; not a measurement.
{"formula": "AgCr4SnSe8", "space_group": "F-43m", "property": "relaxed structure and formation energy", "method": {"name": "r²SCAN", "program": "dft", "known_error": "On magnetic metals in our tests, it missed measured formation enthalpies by 0.08 eV per atom and volumes by 2% on average. Its competing phases and elements may have used any of our builds. Put on one zero, their energies agreed within 0.13 meV per atom in nine of ten, but about one magnetic run in fifty ended in another state."}, "notes": ["A learned potential took the relaxation's first steps, and DFT finished it. No distortion of lower symmetry was looked for, except any that an order of spins or orbitals brings, so the crystal may be unstable against one.", "The values with spin–orbit coupling rest on a further run, with no atom moved and the spins started along c. All the others leave it out.", "The hull is built from a list of measured and predicted phases of these elements, in the same method. Most of those were relaxed by a learned potential and then loosely by DFT, which in a few left the potential's cell as it was.", "In our tests the cohesive energies of 22 transition metals missed by 0.4 eV per atom on average, and a compound carries its elements' errors in proportion.", "The states at the Fermi level are averaged over about 0.1 eV.", "A label such as Se1 counts that element's sites, in the structure's order.", "Our list of phases has no other structure of this formula, so none was compared.", "Without a U, r²SCAN can turn an insulating sulfide or selenide with moments into a metal, as r²SCAN did GaV₄S₈ in our tests, though most such metals had no gap in HSE06 either.", "r²SCAN can give a metal moments that are too large, or that the real one lacks, and can choose the wrong order."], "structure": {"cell": {"a": 10.845}, "sites": [["Ag", "4a", 0, 0, 0], ["Cr", "16e", 0.6296, 0.6296, 0.6296], ["Sn", "4c", 0.25, 0.25, 0.25], ["Se", "16e", 0.3917, 0.3917, 0.3917], ["Se", "16e", 0.8612, 0.8612, 0.8612]], "relaxed_in": "r²SCAN", "before_relaxation": {"source": "a guess, made by putting other elements into another crystal's structure, and relaxing or resizing it with learned potentials", "space_group": "F-43m", "cell": {"a": 10.872}, "sites": [["Ag", "4a", 0, 0, 0], ["Cr", "16e", 0.63, 0.63, 0.63], ["Sn", "4c", 0.25, 0.25, 0.25], ["Se", "16e", 0.3912, 0.3912, 0.3912], ["Se", "16e", 0.8615, 0.8615, 0.8615]]}}, "values": {"formation_energy_eV_per_atom": -0.697, "energy_above_hull_meV_per_atom": 5, "cohesive_energy_eV_per_atom": 3.58, "band_gap_eV": 0.0, "states_at_fermi_level_per_eV_per_atom": 0.27, "unenhanced_sommerfeld_coefficient_mJ_per_K2_per_mol_of_atoms": 0.63, "density_g_per_cm3": 5.55, "volume_Å3_per_atom": 22.78, "magnetic_order": "ferromagnetic", "kind_of_order_is_decided_in_this_method": true, "net_moment_μB_per_formula_unit": 11.9, "formation_energy_with_spin_orbit_eV_per_atom": -0.694, "band_gap_with_spin_orbit_eV": 0.0, "states_at_fermi_level_with_spin_orbit_per_eV_per_atom": 0.26, "dimensions_of_bonding": 3, "is_polar": false, "nearest_neighbours_Å": {"Cr–Se": 2.52, "Ag–Se": 2.61, "Sn–Se": 2.66}, "neighbours": {"Ag": "4 Se at 2.61 Å [AgSe₄ tetrahedron]", "Cr": "6 Se (3 at 2.52 and 3 at 2.60 Å) [CrSe₆ octahedron, angles 79 to 98°]", "Sn": "4 Se at 2.66 Å [SnSe₄ tetrahedron]", "Se1": "3 Cr at 2.60 Å and 1 Sn at 2.66 Å", "Se2": "3 Cr at 2.52 Å and 1 Ag at 2.61 Å"}, "shortest_distances_of_other_pairs_Å": {"Cr–Cr": 3.69}, "lowest_mixture_of_other_formulas": [{"formula": "Cr2Se3", "space_group": "R-3", "share_of_atoms": 0.595, "formation_energy_eV_per_atom": -0.834, "structure_is_from": "the Materials Project"}, {"formula": "AgCrSnSe4", "space_group": "Imma", "share_of_atoms": 0.333, "formation_energy_eV_per_atom": -0.55, "structure_is_from": "the Materials Project"}, {"formula": "SnSe", "space_group": "Pnma", "share_of_atoms": 0.048, "formation_energy_eV_per_atom": -0.455, "structure_is_from": "the Materials Project"}, {"formula": "Ag", "share_of_atoms": 0.024}], "energy_above_that_mixture_meV_per_atom": 5}, "notes_on_the_results": {"notes": ["Through its 4 Se, Ag shares corners with 12 Cr. Through its 6 Se, Cr shares edges with 6 Cr, and corners with 3 Ag and 3 Sn. Through its 4 Se, Sn shares corners with 12 Cr.", "The formation energy is relative to fcc Ag, antiferromagnetic bcc Cr, grey Sn and trigonal Se.", "The relaxed crystal is itself among the listed phases, one built by analogy with a form of AgInCr₄Se₈."]}, "run_times": {"relaxation_and_ground_state": ["The learned potential PET-OMat, first guess at the structure, which DFT may not use (14 atoms): 19 s on 4 vCPUs (AMD EPYC).", "r²SCAN single point, 4 runs (14 atoms): from 15 s (5×5×5 k-mesh, light settings) to 32 s (6×6×6 k-mesh, spin-polarised, light settings) on 4 vCPUs (AMD EPYC), summing to 87 s.", "r²SCAN single point, 8 runs (spin-polarised): from 14 s (14 atoms, 5×5×5 k-mesh, light settings) to 68 s (28 atoms, 256 k-points) on 16 vCPUs (AMD EPYC), summing to 4.7 min.", "r²SCAN relaxation, 2 runs (spin-polarised): 21 s (14 atoms, 5×5×5 k-mesh, 5 steps) and 76 s (28 atoms, 64 k-points, 8 steps) on 16 vCPUs (AMD EPYC).", "r²SCAN single point with band energies (14 atoms, 8×8×8 k-mesh, bands at 47 k-points, spin-polarised): 49 s on 16 vCPUs (AMD EPYC).", "r²SCAN single point with density of states (14 atoms, 4×4×4 k-mesh, 8×8×8 k-mesh for the density of states, spin-polarised): 14 s on 16 vCPUs (AMD EPYC).", "r²SCAN+SOC single point with density of states (14 atoms, 4×4×4 k-mesh, 8×8×8 k-mesh for the density of states): 4.5 min on 16 vCPUs (AMD EPYC).", "Together these used 3.3 vCPU-hours."]}}